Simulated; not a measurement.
{"formula": "Ba2PuO6", "space_group": "C2/m", "property": "refractive index and optical absorption", "method": {"name": "r²SCAN by independent particles, moved to HSE06's gap, without excitons, local fields, phonons or spin–orbit coupling", "program": "dft"}, "notes": ["Coordinates of k are in the reciprocal axes of the conventional cell.", "The remaining notes are on the crystal's structure and ground state.", "A partly filled 5f shell has several states in r²SCAN, and a calculation can end in one that is up to 0.1 eV per atom above the lowest, with another gap and another ranking of the magnetic orders. An order of the 5f electrons can distort a crystal far more here than it really does: in our tests it strained a cubic one by 3.5%.", "r²SCAN puts the filled 5f levels of plutonium too high and the empty ones too low, so the real gap may be much wider than r²SCAN's, as it was by 1.5 to 2 eV in our tests of three dioxides.", "The ground state's two gaps alone don't show whether spin–orbit coupling has inverted the bands.", "r²SCAN can choose the wrong magnetic order, or give one to a crystal that really has none."], "caution": "Some of these results are doubtful; see the notes after them.", "values": {"refractive_index_at_589_nm": null, "onset_of_direct_absorption_at_1_per_μm_eV": null}, "structure": {"cell": {"a": 10.709, "b": 5.725, "c": 6.308, "beta": 125.24}, "sites": [["Ba", "4i", 0.2346, 0, 0.7299], ["Pu", "2a", 0, 0, 0], ["O", "4i", 0.2176, 0, 0.1379], ["O", "8j", 0.0474, 0.2304, 0.2641]], "relaxed_in": "r²SCAN", "starting_structure": "a calculated one from the Alexandria database"}, "ground_state": {"method": "r²SCAN", "program": "dft", "energy_above_hull_meV_per_atom": 111, "magnetic_order": "ferromagnetic"}, "notes_on_the_results": {"notes": ["The unshifted direct gap is under 0.15 eV. The dipoles grow as one over that gap, and a shift doesn't shrink them, so the absorption near the edge can be far too high. So none of the figures in these notes is given as a value.", "Optical spectrum by independent particles, in the DFT code with r²SCAN, without excitons, local fields, phonons or spin–orbit coupling. Every transition is moved up by 0.83 eV, which makes the least direct gap 0.94 eV, as in HSE06. The band gap in HSE06 is 0.91 eV, and without phonons nothing is absorbed between the two.", "The transition across r²SCAN's least direct gap, at a point near k = (0.57, 0, −0.57), is weak: its Kane energy 2|p|²/m is 0.14 eV, as a mean over polarisations. The first one at that point whose mean Kane energy is 1 eV or more lies 2.99 eV higher. But absorption is strong just above that gap, from transitions at other k-points, so this one doesn't describe the edge, which is given no Kane energy.", "Averaged over polarisations, absorption reaches 1 per μm (10⁴ cm⁻¹) at 0.94 eV, which is 0.03 eV above the band gap of 0.91 eV, and 10 per μm at 1.01 eV. At 589 nm (2.10 eV) it is 4.4 per μm.", "The polarisations' onsets lie close together: their spread, from where one reaches 1 per μm to where all do, is 0.05 eV.", "Up to 8 eV, the mean ε₂, smoothed by 0.1 eV, has peaks of 7.0 at 1.3 eV, 1.5 at 3.0 eV, 7.1 at 4.1 eV and 6.2 at 6.6 eV.", "With the ions held, the mean permittivity is 6.96 in the static limit, for a long-wave index of 2.64 and a birefringence of 0.313. At 589 nm the mean refractive index is 1.68 (1.34 along b, 1.51 at 20° from a and 2.09 at 56° from c), with a birefringence of 0.754. That photon's energy lies above the direct gap, so the index there is the real part of a complex one, and can change fast with the wavelength. The mean index rises by 0.5060 from 656 to 486 nm, for an Abbe number of 1.4, which doesn't count, since the crystal absorbs at or near those wavelengths.", "Sunlight (AM1.5G) offers 52.1 mA/cm² above the band gap of 0.91 eV, of which a film 500 nm thick on a mirror, with no reflection at its front, absorbs 48.2. With only the radiative loss of a perfect absorber with that gap, the film's efficiency would be 27.5%.", "The shift exceeds the gap that it corrects, so the strength of the absorption near the edge is uncertain. In a magnet one shift for all transitions is crude, and those within an ion's own shell, which colour many such crystals, are missing. With Pu, spin–orbit coupling could lower the edge by anything from almost nothing to about 1.2 eV, and no value from this spectrum is corrected for that. If p, d or f levels of Pu form a band edge, spin–orbit coupling mixes them, which can brighten a weak or forbidden transition, though not one that parity forbids. r²SCAN misplaces the f levels of Pu, so the transitions from or to them are unreliable.", "The remaining notes are on the crystal's structure and ground state.", "The crystal's relaxation began in space group P4/mnc with 18 atoms in the primitive cell, and didn't keep that symmetry.", "The ground state's moments on plutonium are the spins alone, without the orbital moments that spin–orbit coupling brings. The real moments on plutonium, and their order, may be quite different, or they may vanish."], "on_the_method": {"known_error": "Our tests don't cover a spectrum that fails its checks."}}, "run_times": {"this_property": ["HSE06 single point with band energies, 4 runs (9 atoms, 48 k-points, spin-polarised): from 2.6 min to 9.3 min (both of those: bands at 7 k-points) on 16 vCPUs (Intel Xeon), summing to 20 min.", "PBEsol+U single point, 5 runs (9 atoms, 16 k-points, spin-polarised): 10 to 14 s each on 4 vCPUs (Intel Xeon), summing to 62 s.", "PBEsol+U search for the lowest filling of the orbitals (9 atoms, 16 k-points, spin-polarised, light settings): 75 s on 4 vCPUs (Intel Xeon).", "r²SCAN single point with independent-particle optics, 2 runs (9 atoms, 288 k-points, spin-polarised): 64 s (1 k-point for the optics, 34 empty bands) and 4.9 min (55 empty bands, k·p interpolation between the k-points) on 16 vCPUs (Intel Xeon).", "Together these used 7.2 vCPU-hours."]}}